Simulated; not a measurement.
{"formula": "MoCr5Si2", "space_group": "P-4m2", "property": "electric field gradients and quadrupole couplings", "method": {"name": "r²SCAN", "program": "dft", "known_error": "In our tests on 74 crystals, none a known magnet or with a U, 83 quadrupole couplings lay typically 10% from the measured ones, but small ones can be far off, and in four salts with nearly degenerate d orbitals Fe's Mössbauer splittings were mostly 1.6 to 3 times too large."}, "notes": ["The gradients are for atoms at rest. Vzz is the tensor's principal value of largest size. A coupling is the size of eQVzz/h, for the isotope's tabulated quadrupole moment Q (Stone, IAEA, INDC(NDS)-0833, 2021). A site's number counts its element's sites in the structure's order.", "The gradients are those of the magnetic state, whose order, uneven filling of the orbitals or slight distortion can give a site a gradient or an asymmetry that the structure's symmetry forbids. Where it makes a site's atoms differ, the largest is given. An NQR line leaves out the hyperfine field of that order, which would split it.", "The remaining notes are on the crystal's structure and ground state.", "r²SCAN puts the magnetic metals Cr, Fe and Co too low in energy beside many of their compounds, so one that has been made can seem unstable, most of all where that element is among its competing phases.", "r²SCAN can give a metal moments that are too large, or that the real one lacks, and can choose the wrong order."], "caution": "Some of these results are doubtful; see the notes after them.", "structure": {"cell": {"a": 4.583, "c": 4.637}, "sites": [["Mo", "1a", 0, 0, 0], ["Cr", "1d", 0, 0, 0.5], ["Cr", "4k", 0.253, 0.5, 0.2491], ["Si", "2g", 0, 0.5, 0.7394]], "relaxed_in": "r²SCAN", "starting_structure": "a calculated one from the Open Quantum Materials Database"}, "values": {"sites": {"Mo": {"Vzz_1e21_V_per_m2": 7.06, "asymmetry": 0.16, "isotope": "95Mo", "quadrupole_coupling_size_MHz": 3.76, "highest_NQR_line_MHz": 1.12}, "Cr1": {"Vzz_1e21_V_per_m2": -0.41, "asymmetry": 0.18, "Vzz_axis": "at right angles to c", "isotope": "53Cr", "quadrupole_coupling_size_MHz": 1.5, "highest_NQR_line_MHz": 0.756}, "Cr2": {"Vzz_1e21_V_per_m2": -1.74, "asymmetry": 0.93, "Vzz_axis": "at right angles to c", "isotope": "53Cr", "quadrupole_coupling_size_MHz": 6.29, "highest_NQR_line_MHz": 3.57}, "Si": {"Vzz_1e21_V_per_m2": -0.98, "asymmetry": 0.19}}}, "ground_state": {"method": "r²SCAN", "program": "dft", "energy_above_hull_meV_per_atom": 43, "magnetic_order": "antiferromagnetic"}, "notes_on_the_results": {"notes": ["By Löwdin's projections, Cr1's d orbitals hold 5.34 electrons, and dxy + dx²−y² − (dxz + dyz)/2 − dz² is −0.01, with z along the axis of Vzz; Cr2's d orbitals hold 5.24 electrons, and dxy + dx²−y² − (dxz + dyz)/2 − dz² is −0.04, with z along the axis of Vzz. These counts move charge from anions to cations, so they compare only between sites with like neighbours, and to about 0.03 electron. A positive imbalance makes Vzz more positive, but uneven p orbitals, which aren't counted, often outweigh it.", "At Mo and Si, a coarser mesh of k-points may change the gradient by up to a quarter, or by 0.04 × 10²¹ V/m² where it is small.", "Where the asymmetry is near 1, Vzz's sign and axis say little.", "The remaining notes are on the crystal's structure and ground state.", "In its magnetic order, a distortion strains the crystal by up to 0.2%, which is averaged out in the structure that is given."]}, "run_times": {"this_property": ["r²SCAN single point with electric field gradients, 2 runs (8 atoms, spin-polarised): 2.6 min (1,960 k-points) and 5.4 min (3,888 k-points) on 16 vCPUs (AMD EPYC).", "r²SCAN single point (8 atoms, 896 k-points, spin-polarised): 94 s on 16 vCPUs (AMD EPYC).", "Together these used 2.6 vCPU-hours."]}}